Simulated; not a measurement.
{"formula": "Cu4Au11Zn9", "space_group": "Cmmm", "property": "relaxed structure and formation energy", "method": {"name": "r²SCAN", "program": "dft", "known_error": "On alloys and other crystals with few anions or none in our tests, it missed measured formation enthalpies by 0.05 eV per atom and volumes by 1.5% on average. Its competing phases and elements may have used any of our builds. Put on one zero, their energies agreed within 0.13 meV per atom in nine of ten, but about one magnetic run in fifty ended in another state."}, "notes": ["A learned potential took the relaxation's first steps, and DFT finished it. No distortion of lower symmetry was looked for, except any that an order of spins or orbitals brings, so the crystal may be unstable against one.", "The values with spin–orbit coupling rest on a further run, with no atom moved. All the others leave it out.", "The hull is built from a list of measured and predicted phases of these elements, in the same method. Most of those were relaxed by a learned potential and then loosely by DFT, which in a few left the potential's cell as it was.", "In our tests the cohesive energies of 22 transition metals missed by 0.4 eV per atom on average, and a compound carries its elements' errors in proportion.", "The states at the Fermi level are averaged over about 0.1 eV.", "A label such as Au1 counts that element's sites, in the structure's order.", "The formation energy is relative to fcc Cu, fcc Au and hcp Zn.", "Our list of phases has no other structure of this formula, so none was compared."], "structure": {"cell": {"a": 13.777, "b": 17.965, "c": 2.961}, "sites": [["Cu", "8p", 0.1527, 0.0766, 0], ["Au", "2c", 0.5, 0, 0.5], ["Au", "4h", 0.2774, 0, 0.5], ["Au", "4j", 0, 0.1253, 0.5], ["Au", "4j", 0, 0.3082, 0.5], ["Au", "8q", 0.2312, 0.3282, 0.5], ["Zn", "2a", 0, 0, 0], ["Zn", "8p", 0.1175, 0.2211, 0], ["Zn", "8p", 0.1084, 0.4067, 0]], "relaxed_in": "r²SCAN", "before_relaxation": {"source": "a calculated one from the Alexandria database", "space_group": "Cmmm", "cell": {"a": 13.444, "b": 18.512, "c": 3.079}, "sites": [["Cu", "8p", 0.1539, 0.0837, 0], ["Au", "2c", 0.5, 0, 0.5], ["Au", "4h", 0.2661, 0, 0.5], ["Au", "4j", 0, 0.1261, 0.5], ["Au", "4j", 0, 0.3163, 0.5], ["Au", "8q", 0.2272, 0.3253, 0.5], ["Zn", "2a", 0, 0, 0], ["Zn", "8p", 0.1138, 0.224, 0], ["Zn", "8p", 0.1152, 0.4124, 0]]}}, "values": {"formation_energy_eV_per_atom": -0.158, "energy_above_hull_meV_per_atom": 30, "cohesive_energy_eV_per_atom": 2.93, "band_gap_eV": 0.0, "states_at_fermi_level_per_eV_per_atom": 0.25, "unenhanced_sommerfeld_coefficient_mJ_per_K2_per_mol_of_atoms": 0.59, "density_g_per_cm3": 13.64, "volume_Å3_per_atom": 15.27, "magnetic_order": "none", "formation_energy_with_spin_orbit_eV_per_atom": -0.166, "band_gap_with_spin_orbit_eV": 0.0, "states_at_fermi_level_with_spin_orbit_per_eV_per_atom": 0.26, "dimensions_of_bonding": 3, "is_polar": false, "nearest_neighbours_Å": {"Cu–Zn": 2.51, "Au–Zn": 2.65, "Cu–Au": 2.65}, "neighbours": {"Cu": "2 Zn at 2.51 and 2.64 Å, 6 Au (2 at 2.65, 2 at 2.72 and 2 at 2.77 Å) and 3 Cu (1 at 2.75 and 2 at 2.96 Å)", "Au1": "8 Zn at 2.69 Å and 4 Au (2 at 2.96 and 2 at 3.07 Å)", "Au2": "4 Cu at 2.65 Å, 4 Zn at 2.73 Å and 5 Au (2 at 2.96, 1 at 3.07 and 2 at 3.09 Å)", "Au3": "6 Zn (2 at 2.69 and 4 at 2.79 Å), 4 Cu at 2.72 Å and 2 Au at 2.96 Å", "Au4": "8 Zn (4 at 2.69 and 4 at 2.75 Å) and 5 Au (2 at 2.96, 2 at 3.21 and 1 at 3.28 Å)", "Au5": "6 Zn (2 at 2.65, 2 at 2.71 and 2 at 2.89 Å), 2 Cu at 2.77 Å and 5 Au at 2.86 to 3.21 Å", "Zn1": "4 Cu at 2.51 Å, 4 Au at 2.69 Å and 2 Zn at 2.96 Å", "Zn2": "1 Cu at 2.64 Å, 8 Au at 2.69 to 2.89 Å and 2 Zn at 2.96 Å", "Zn3": "8 Au at 2.65 to 2.75 Å and 3 Zn (2 at 2.96 and 1 at 2.99 Å)"}, "lowest_mixture_of_other_formulas": [{"formula": "AuZn", "space_group": "P2_13", "share_of_atoms": 0.5, "formation_energy_eV_per_atom": -0.232, "structure_is_by_analogy": true}, {"formula": "CuAu2Zn", "space_group": "Fm-3m", "share_of_atoms": 0.333, "formation_energy_eV_per_atom": -0.153, "structure_is_from": "the Materials Project"}, {"formula": "Cu2AuZn", "space_group": "P4/mmm", "share_of_atoms": 0.167, "formation_energy_eV_per_atom": -0.124, "structure_is_from": "Alexandria"}], "energy_above_that_mixture_meV_per_atom": 30}, "notes_on_the_results": {"notes": ["The AuZn in the mixture lies 10 meV per atom below a measured form, which is in space group Pm-3m (COD 1510322).", "No lower state came from starting with parallel spins."]}, "run_times": {"relaxation_and_ground_state": ["The learned potential PET-MAD, first guess at the structure, which DFT may not use (24 atoms): 17 s on 4 vCPUs (AMD EPYC).", "r²SCAN single point (24 atoms, 24 k-points, spin-polarised): 46 s on 4 vCPUs (Intel Xeon).", "r²SCAN single point, 4 runs (24 atoms): from 15 s (108 k-points, light settings) to 30 s (108 k-points, spin-polarised, light settings) on 16 vCPUs (Intel Xeon), summing to 97 s.", "r²SCAN relaxation, 2 runs (24 atoms): 70 s (126 k-points, 8 steps) and 87 s (264 k-points, 6 steps) on 16 vCPUs (Intel Xeon).", "r²SCAN single point with band energies (24 atoms, 126 k-points, bands at 130 k-points): 59 s on 16 vCPUs (Intel Xeon).", "r²SCAN single point with density of states (24 atoms, 90 k-points, 720-point k-mesh for the density of states): 15 s on 16 vCPUs (AMD EPYC).", "r²SCAN+SOC single point with density of states (24 atoms, 90 k-points, 720-point k-mesh for the density of states): 3.9 min on 16 vCPUs (Intel Xeon).", "Together these used 2.6 vCPU-hours."]}}